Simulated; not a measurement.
{"material": "amorphous SiO₂/largely crystalline HfO₂ with an oxide layer of 50% Li and 50% U", "family": "dipole layers between amorphous silica and largely crystalline hafnia", "design": {"dopant": "Li", "codopant": "U", "share": 50}, "added_cations_1e14_per_cm2": {"Li": 3.63, "U": 3.63}, "method": "Learned potentials made this structure. NEP89 quenched the two films, and PET-MAD relaxed them, and then, with every mass set to 25 u, melted the middle of the stack at 5000 K, held it at 3200 K for 4.5 ps, cooled it to 1400 K in 9 ps and then to 100 K, and relaxed it. r²SCAN at 500 eV (PAW, Γ point, dipole correction) then relaxed it for up to 12 steps, towards 0.12 eV/Å. Atoms tagged 0 stayed where the potentials put them, and those tagged 2 moved as one body. The undoped stacks' and crystalline oxides' values were calculated beforehand in the DFT code, with the same PAW files. A threshold shift is the vacuum step of a blank, which is the same stack with a layer of HfO₂, less this stack's.", "check_against_measurements": "This method missed its check: for six elements, differences between mean shifts were 0.32 V off, where 0.25 was allowed and predicting no change gives 0.44. That supports a large change's direction, and not its size. The other quantities are unchecked. No measured shift was compared for Li. No measured shift was compared for U.", "limits": "There is no silicon channel, gate metal or fixed charge, and the layer was put at the interface by hand. The potentials have no explicit long-range electrostatics. PET-MAD's energies favour large dipoles more than r²SCAN's do, so it probably exaggerates differences between layers. The slab's free faces can set its gap. The melt's height is fixed by an assumed volume for each oxide, which the added thickness mostly repeats.", "note": "This is one small glass. Its step scatters from glass to glass by 0.6 to 1.2 V, depending on the layer, so only the mean of many is a prediction. A state's shares are as the DFT code divides it among the atoms, and another division would give other shares.", "zero_of_the_shifts": "The blank only adds HfO₂ to HfO₂, which should shift nothing, yet its vacuum step lies 0.26 ± 0.05 V from that of the stack with no layer, for an unknown cause. So the zero of these shifts is unsure by about that much, and those from the blank were mostly more negative than the measured ones.", "threshold_shift_of_all_cells_V": {"mean": -0.603, "standard_error": 0.077, "cells": 122, "mean_from_the_stack_with_no_layer": -0.338}, "r2SCAN": {"vacuum_step_hafnia_less_silica_eV": -0.608, "slab_gap_eV": 1.685, "highest_filled_state_shares": {"Si": 0.0, "O": 0.94, "Hf": 0.05, "Li": 0.0, "U": 0.01}, "lowest_empty_state_shares": {"Si": 0.0, "O": 0.14, "Hf": 0.01, "Li": 0.0, "U": 0.85}, "threshold_shift_V": -1.534, "largest_force_left_eV_per_angstrom": 0.093, "dopants": {"Li": {"effective_coordination_number": 3.63, "oxygen_bond_angstrom": 2.018, "share_of_its_oxygens_on_Si": 0.57, "share_of_its_oxygens_on_Hf": 0.64}, "U": {"effective_coordination_number": 4.84, "oxygen_bond_angstrom": 2.049, "share_of_its_oxygens_on_Si": 0.22, "share_of_its_oxygens_on_Hf": 0.7}}, "Si_O_Si_bridges": 41, "oxygens_on_one_Si": 14, "O_O_bonds": 0}, "structure_from_the_learned_potentials": {"cell_angstrom": [10.5, 10.5, 29.0], "elements": "Si Si O O O Si O Si Si O O Si O O Si O O O O O O Si O O Si Si Si Si O O O Si O O O O Si O Si O O O O O Si O O O Si O O Si O Si O O Si O O O Si O Si O O O O O Si O Si O Hf O Hf O O O O O O O O O Hf Hf Hf Hf O O O O O O O Hf Hf Hf O O O O O Hf Hf O O O O Hf O Hf O O O Hf O Hf Hf O Hf O O Hf O O O O Hf Hf Hf O Hf O O O O O Hf O Hf O O O O O Li Li Li O O U O O O U O O O U O O Li O O U", "tags": "1101001110111000010010110100001001100010000000110111110001011111001110111111111111212121212221121122212222212222121221221212122121211121211112221111111111111111111111", "positions_angstrom": [[7.849, 6.288, 12.114], [5.647, 7.501, 9.511], [6.332, 1.3, 5.221], [4.104, 4.071, 13.735], [5.314, 8.679, 8.429], [4.929, 1.329, 6.075], [2.772, 3.591, 16.099], [8.585, 3.867, 10.55], [8.108, 6.834, 14.799], [9.841, 3.925, 6.949], [5.966, 3.258, 16.646], [0.95, 2.254, 12.936], [8.778, 6.106, 13.444], [1.359, 10.039, 5.468], [8.41, 9.022, 7.416], [3.289, 8.158, 5.648], [5.456, 6.79, 6.445], [7.625, 4.861, 11.382], [3.045, 9.826, 7.661], [9.927, 9.384, 6.987], [4.402, 6.566, 10.031], [8.284, 3.799, 7.41], [4.348, 1.969, 11.921], [0.078, 3.25, 13.845], [10.483, 0.13, 6.113], [0.769, 10.312, 14.421], [7.74, 1.018, 5.996], [6.879, 6.454, 7.139], [4.402, 2.863, 6.155], [0.426, 1.409, 6.983], [6.354, 6.662, 12.659], [3.821, 6.833, 6.427], [3.861, 0.31, 5.385], [0.414, 0.706, 13.056], [8.371, 10.089, 11.473], [8.003, 7.577, 6.81], [0.567, 2.962, 7.375], [3.082, 6.84, 7.906], [0.958, 3.884, 10.261], [7.867, 2.301, 6.982], [8.279, 9.181, 9.008], [9.19, 0.723, 5.242], [6.716, 6.516, 8.758], [3.444, 5.372, 5.801], [4.472, 10.071, 8.434], [1.948, 3.514, 6.8], [10.057, 4.571, 10.69], [4.182, 0.047, 9.967], [2.856, 9.693, 6.031], [3.882, 7.49, 13.631], [8.6, 2.363, 11.198], [3.331, 5.734, 9.095], [6.363, 8.404, 10.663], [7.72, 1.087, 11.774], [8.104, 3.951, 9.002], [0.556, 2.949, 8.993], [3.469, 4.04, 6.751], [4.624, 9.887, 18.816], [7.447, 10.14, 6.778], [1.559, 5.317, 18.771], [3.956, 2.469, 13.382], [5.046, 9.98, 12.467], [3.222, 4.74, 15.024], [2.081, 5.059, 9.922], [3.98, 4.497, 8.256], [5.157, 0.792, 7.609], [1.344, 2.872, 11.475], [6.426, 1.052, 10.773], [4.973, 0.576, 11.292], [7.414, 4.981, 6.714], [7.972, 8.816, 10.562], [8.582, 7.427, 11.168], [7.65, 2.834, 19.284], [7.499, 8.285, 14.395], [7.818, 9.8, 19.726], [2.415, 2.154, 13.671], [0.638, 9.79, 18.077], [10.407, 4.39, 16.288], [6.485, 8.277, 20.038], [4.598, 1.667, 14.653], [2.402, 2.84, 20.068], [5.107, 8.561, 15.455], [2.435, 9.672, 23.77], [3.188, 10.03, 16.56], [2.433, 2.988, 22.244], [5.868, 5.233, 17.149], [5.932, 8.237, 22.25], [2.618, 9.156, 18.411], [4.183, 6.834, 21.764], [9.362, 6.99, 15.766], [9.434, 9.668, 23.775], [7.682, 9.356, 21.957], [2.432, 1.612, 23.717], [6.614, 7.034, 17.799], [4.338, 5.704, 15.7], [4.185, 0.323, 23.342], [9.822, 8.669, 16.938], [7.913, 6.642, 19.548], [2.433, 6.862, 23.72], [0.683, 9.355, 21.954], [0.686, 6.835, 21.763], [3.97, 7.735, 17.641], [0.683, 4.106, 21.952], [5.933, 2.989, 22.244], [7.684, 0.321, 23.343], [2.431, 4.42, 23.771], [7.682, 6.836, 21.764], [2.06, 9.357, 14.17], [4.182, 1.584, 21.76], [7.684, 5.572, 23.343], [0.686, 1.584, 21.759], [9.433, 2.988, 22.244], [7.321, 4.77, 18.664], [5.934, 4.417, 23.774], [8.038, 9.28, 17.787], [4.183, 5.572, 23.345], [7.684, 1.584, 21.76], [5.708, 8.43, 13.515], [0.684, 5.571, 23.342], [9.434, 6.859, 23.717], [2.714, 3.841, 18.301], [4.184, 4.106, 21.956], [2.199, 7.892, 19.958], [9.433, 8.238, 22.248], [1.566, 7.842, 16.664], [4.186, 9.358, 21.953], [9.433, 1.608, 23.713], [8.472, 2.431, 17.505], [2.434, 8.238, 22.247], [3.089, 1.398, 16.069], [0.684, 0.323, 23.34], [3.811, 1.967, 17.894], [5.686, 8.802, 17.408], [9.398, 5.521, 20.266], [5.933, 9.666, 23.779], [7.0, 5.81, 15.415], [9.434, 4.418, 23.772], [2.46, 0.297, 19.727], [4.553, 1.259, 19.613], [5.758, 2.902, 20.15], [0.429, 6.603, 19.69], [5.934, 1.606, 23.712], [7.684, 4.106, 21.954], [5.93, 6.857, 23.719], [4.326, 4.949, 18.433], [1.032, 2.325, 17.817], [0.156, 5.298, 14.302], [3.77, 6.569, 19.503], [5.694, 5.376, 14.011], [10.158, 9.396, 15.098], [6.202, 0.275, 16.349], [0.648, 1.332, 19.559], [6.683, 0.876, 19.223], [9.582, 0.264, 19.991], [9.606, 6.985, 18.191], [2.964, 7.796, 15.324], [9.088, 1.071, 15.524], [9.52, 2.795, 20.084], [9.248, 8.212, 20.212], [9.974, 2.643, 15.952], [7.278, 1.191, 13.318], [1.166, 1.016, 15.521], [9.258, 5.639, 17.015], [2.034, 5.745, 14.632], [7.917, 3.253, 14.919], [6.864, 1.805, 15.473]]}, "structure_after_r2SCAN": {"cell_angstrom": [10.5, 10.5, 29.0], "elements": "Si Si O O O Si O Si Si O O Si O O Si O O O O O O Si O O Si Si Si Si O O O Si O O O O Si O Si O O O O O Si O O O Si O O Si O Si O O Si O O O Si O Si O O O O O Si O Si O Hf O Hf O O O O O O O O O Hf Hf Hf Hf O O O O O O O Hf Hf Hf O O O O O Hf Hf O O O O Hf O Hf O O O Hf O Hf Hf O Hf O O Hf O O O O Hf Hf Hf O Hf O O O O O Hf O Hf O O O O O Li Li Li O O U O O O U O O O U O O Li O O U", "tags": "1101001110111000010010110100001001100010000000110111110001011111001110111111111111212121212221121122212222212222121221221212122121211121211112221111111111111111111111", "positions_angstrom": [[7.905, 6.249, 12.033], [5.662, 7.51, 9.516], [6.332, 1.3, 5.221], [4.03, 4.328, 13.429], [5.314, 8.679, 8.429], [4.929, 1.329, 6.075], [2.849, 3.802, 15.841], [8.651, 3.842, 10.521], [8.25, 7.05, 14.599], [9.841, 3.925, 6.949], [6.129, 3.506, 16.424], [1.144, 2.395, 12.851], [8.907, 6.199, 13.318], [1.359, 10.039, 5.468], [8.41, 9.022, 7.416], [3.289, 8.158, 5.648], [5.456, 6.79, 6.445], [7.682, 4.776, 11.407], [3.045, 9.826, 7.661], [9.927, 9.384, 6.987], [4.422, 6.576, 10.031], [8.284, 3.799, 7.41], [4.539, 2.208, 11.688], [0.4, 3.491, 13.759], [10.483, 0.13, 6.113], [0.867, 10.536, 14.309], [7.74, 1.018, 5.996], [6.879, 6.454, 7.139], [4.402, 2.863, 6.155], [0.426, 1.409, 6.983], [6.418, 6.644, 12.566], [3.821, 6.833, 6.427], [3.861, 0.31, 5.385], [0.484, 0.908, 12.953], [8.447, 10.055, 11.457], [8.003, 7.577, 6.81], [0.567, 2.962, 7.375], [3.082, 6.84, 7.906], [0.996, 3.934, 10.206], [7.867, 2.301, 6.982], [8.279, 9.181, 9.008], [9.19, 0.723, 5.242], [6.716, 6.516, 8.758], [3.444, 5.372, 5.801], [4.472, 10.071, 8.434], [1.948, 3.514, 6.8], [10.096, 4.595, 10.661], [4.222, 0.111, 9.944], [2.856, 9.693, 6.031], [3.927, 7.713, 13.441], [8.762, 2.322, 11.096], [3.355, 5.752, 9.088], [6.366, 8.437, 10.69], [7.846, 1.084, 11.68], [8.104, 3.951, 9.002], [0.556, 2.949, 8.993], [3.469, 4.04, 6.751], [4.705, 10.152, 18.581], [7.447, 10.14, 6.778], [1.694, 5.578, 18.548], [4.11, 2.714, 13.139], [5.113, 10.197, 12.418], [3.307, 4.988, 14.809], [2.073, 5.13, 9.874], [3.98, 4.497, 8.256], [5.157, 0.792, 7.609], [1.52, 2.968, 11.385], [6.567, 1.055, 10.654], [5.078, 0.725, 11.186], [7.414, 4.981, 6.714], [8.007, 8.799, 10.547], [8.59, 7.364, 11.027], [7.776, 3.094, 19.086], [7.62, 8.437, 14.049], [7.943, 10.073, 19.509], [2.645, 2.133, 13.499], [0.741, 10.236, 17.909], [10.459, 4.71, 16.095], [6.607, 8.588, 19.805], [4.865, 2.046, 14.419], [2.611, 3.093, 19.812], [5.274, 8.72, 15.221], [2.584, 9.982, 23.526], [3.414, 10.263, 16.292], [2.582, 3.298, 22.001], [6.003, 5.476, 16.977], [6.081, 8.547, 22.007], [2.721, 9.457, 18.191], [4.332, 7.143, 21.521], [9.497, 7.287, 15.555], [9.583, 9.978, 23.531], [7.831, 9.665, 21.714], [2.581, 1.922, 23.473], [6.686, 7.302, 17.625], [4.521, 5.85, 15.449], [4.334, 0.632, 23.098], [9.97, 8.909, 16.761], [8.041, 6.909, 19.344], [2.582, 7.172, 23.476], [0.832, 9.665, 21.711], [0.835, 7.144, 21.52], [4.061, 7.996, 17.354], [0.832, 4.415, 21.708], [6.082, 3.299, 22.001], [7.833, 0.631, 23.099], [2.58, 4.73, 23.528], [7.83, 7.145, 21.52], [2.14, 9.56, 14.042], [4.331, 1.894, 21.517], [7.832, 5.882, 23.1], [0.834, 1.893, 21.515], [9.582, 3.298, 22.001], [7.481, 5.028, 18.442], [6.083, 4.726, 23.53], [8.167, 9.539, 17.572], [4.332, 5.882, 23.102], [7.833, 1.894, 21.516], [5.795, 8.524, 13.248], [0.833, 5.881, 23.099], [9.583, 7.169, 23.474], [2.821, 4.091, 18.055], [4.332, 4.416, 21.713], [2.329, 8.17, 19.684], [9.582, 8.548, 22.005], [1.641, 8.244, 16.566], [4.335, 9.668, 21.71], [9.582, 1.918, 23.47], [8.545, 2.655, 17.292], [2.583, 8.548, 22.004], [3.318, 1.629, 15.774], [0.833, 0.632, 23.097], [3.902, 2.197, 17.628], [5.817, 9.096, 17.196], [9.528, 5.793, 20.07], [6.082, 9.976, 23.535], [7.192, 6.034, 15.301], [9.583, 4.728, 23.528], [2.586, 0.564, 19.555], [4.656, 1.551, 19.388], [5.88, 3.197, 19.893], [0.555, 6.844, 19.468], [6.083, 1.916, 23.468], [7.833, 4.416, 21.711], [6.079, 7.167, 23.476], [4.431, 5.206, 18.204], [1.079, 2.697, 17.648], [0.277, 5.555, 14.167], [3.854, 6.803, 19.28], [5.841, 5.472, 13.968], [10.218, 9.652, 14.942], [6.298, 0.512, 16.167], [0.759, 1.55, 19.338], [6.781, 1.131, 19.021], [9.687, 0.555, 19.875], [9.722, 7.219, 17.978], [3.129, 8.077, 15.2], [9.302, 1.339, 15.374], [9.672, 3.07, 19.826], [9.386, 8.502, 19.958], [10.16, 2.92, 15.827], [7.413, 1.292, 13.208], [1.334, 1.231, 15.392], [9.239, 5.91, 16.795], [2.138, 6.064, 14.569], [8.095, 3.462, 14.688], [7.068, 2.026, 15.308]]}, "run_times": ["melt and quench of 2 cells with the learned potential PET-MAD, 64 runs (166 atoms): 2,204 to 5,526 s each on 4 vCPUs (AMD EPYC, Intel Xeon).", "r²SCAN relaxation, 127 runs (166 atoms): 460 to 5,782 s each on 16 vCPUs (AMD EPYC, Intel Xeon).", "HSE06 single point, 4 runs (166 atoms): 668 to 1,312 s each on 16 vCPUs (AMD EPYC, Intel Xeon)."]}